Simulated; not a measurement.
{"formula": "ZnSn2F6", "space_group": "P2_1/c", "property": "electric field gradients and quadrupole couplings", "method": {"name": "r²SCAN", "program": "dft", "known_error": "In our tests on 74 crystals, 83 quadrupole couplings of various elements lay typically 10% from the measured ones, and within 25% four times in five, though small ones can be far off."}, "notes": ["The gradients are for atoms at rest. Vzz is the tensor's principal value of largest size. A coupling is the size of eQVzz/h, for the isotope's tabulated quadrupole moment Q (Stone, IAEA, INDC(NDS)-0833, 2021). A site's number counts its element's sites in the structure's order.", "Spin–orbit coupling is left out, which can move the gradients at and beside Sn. In our tests it moved some heavy elements' by next to nothing, and Bi's in Bi₂Se₃ by over half.", "The remaining notes are on the crystal's structure and ground state.", "The gap of a halide in r²SCAN is typically 25 to 35% too narrow, by our tests."], "values": {"sites": {"Zn": {"Vzz_1e21_V_per_m2": 1.43, "asymmetry": 0.4, "Vzz_axis": "at 76° to its shortest bond (to F)", "isotope": "67Zn", "quadrupole_coupling_size_MHz": 4.23, "highest_NQR_line_MHz": 1.23}, "Sn": {"Vzz_1e21_V_per_m2": -23.1, "asymmetry": 0.13}, "F1": {"Vzz_1e21_V_per_m2": 7.21, "asymmetry": 0.66}, "F2": {"Vzz_1e21_V_per_m2": 7.62, "asymmetry": 0.68}, "F3": {"Vzz_1e21_V_per_m2": 7.02, "asymmetry": 0.65}}}, "structure": {"cell": {"a": 5.561, "b": 7.785, "c": 9.165, "beta": 124.12}, "sites": [["Zn", "2a", 0, 0, 0], ["Sn", "4e", 0.2749, 0.1281, 0.7435], ["F", "4e", 0.1853, 0.11, 0.2384], ["F", "4e", 0.2889, 0.6965, 0.6062], ["F", "4e", 0.2969, 0.1322, 0.9807]], "relaxed_in": "r²SCAN", "starting_structure": "a calculated one from the Alexandria database"}, "ground_state": {"method": "r²SCAN", "program": "dft", "energy_above_hull_meV_per_atom": 19, "magnetic_order": "none"}, "run_times": {"this_property": ["r²SCAN single point with electric field gradients (18 atoms, 120 k-points): 15 s on 16 vCPUs (AMD EPYC)."]}}